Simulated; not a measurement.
{"formula": "CaNiGa4", "space_group": "Cmcm", "property": "surface energy and work function", "of": {"face": "(0 1 0)", "termination": "half a plane of Ga, with Ga at 1.10 Å beneath it as cut"}, "method": {"name": "r²SCAN on a slab", "program": "dft", "known_error": "In our r²SCAN tests, work functions were 0.2 eV too low on average and up to 0.7 (37 faces of 16 crystals), and five elements' mean surface energies within 21% of measurement; compounds' are untested."}, "notes": ["The surface stress is rough: in our test on one face of a metal, it went from 0.8 to 1.9 N/m with the mesh and the thickness.", "The cut leaves half of one plane on each side, and a face that ends in a whole plane can have very different values.", "The cut breaks 22.4 Ca–Ga (2.97 to 3.21 Å) and 22.4 Ga–Ga (2.84 to 2.90 Å) bonds per nm², for the two new faces together.", "The slab is bare and stoichiometric. A learned potential (PET-OMat) chose its cut and starting positions, from which r²SCAN relaxed it. A reconstruction may have been missed, and no other thickness was tried."], "structure": {"cell": {"a": 4.073, "b": 15.355, "c": 6.578}, "sites": [["Ca", "4c", 0, 0.3785, 0.25], ["Ni", "4c", 0, 0.7234, 0.25], ["Ga", "4a", 0, 0, 0], ["Ga", "4c", 0, 0.5716, 0.25], ["Ga", "8f", 0, 0.1876, 0.0526]], "relaxed_in": "r²SCAN", "starting_structure": "a calculated one from the Open Quantum Materials Database", "slab": {"atoms": 48, "thickness_A": 15.4, "surface_cell": {"a": 6.58, "b": 8.15, "gamma": 90.0}}}, "values": {"surface_energy_J_per_m2": 1.02, "work_function_eV": 4.18, "tensile_surface_stress_averaged_over_directions_N_per_m": 0.0, "outer_atoms_move_out_from_slab_middle_A": {"Ga": -0.32}}, "ground_state": {"method": "r²SCAN", "program": "dft", "energy_above_hull_meV_per_atom": 42, "magnetic_order": "none"}, "notes_on_the_results": {"notes": ["Another cut of this face gives 1.04 J/m², as the mean of its two sides."]}, "run_times": {"this_property": ["The learned potential PET-OMat, first guess at the structure, which DFT may not use (12 atoms): 8 s on 4 vCPUs (Intel Xeon).", "The learned potential PET-OMat, screening and relaxations of candidate slabs, 3 runs (at most 112 atoms): from 36 s (1 face) to 4.0 min (14 faces) on 16 vCPUs, summing to 5.3 min.", "r²SCAN relaxation in a fixed cell, 3 runs (cell with vacuum): from 78 s (48 atoms, 30 k-points, 9 steps) to 2.0 min (72 atoms, 18 k-points, 4 steps) on 16 vCPUs, summing to 4.8 min.", "r²SCAN relaxation in a fixed cell (24 atoms, 54 k-points, cell with vacuum, 5 steps): 5 s on one H100 GPU.", "r²SCAN single point, 2 runs (cell with vacuum): 1.9 min (72 atoms, 36 k-points) and 2.1 min (60 atoms, 42 k-points) on 16 vCPUs (Intel Xeon).", "r²SCAN single point, 6 runs: from 98 s (12 atoms, 1,134 k-points) to 7.5 min (12 atoms, 1,152 k-points) on 4 vCPUs, summing to 21 min.", "Together these used 5.2 vCPU-hours and 5 s of an H100.", "These runs were for 4 cuts of its faces together."]}}